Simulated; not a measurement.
{"formula": "Y2Pt2Au", "space_group": "P4/mbm", "property": "relaxed structure and formation energy", "method": {"name": "r²SCAN", "program": "our DFT code", "known_error": "On alloys and other crystals with few anions or none in our tests, it missed measured formation enthalpies by 0.05 eV per atom and volumes by 1.5% on average. Its competing phases and elements may have used any of our builds. Put on one zero, their energies agreed within 0.13 meV per atom in nine of ten, but about one magnetic run in fifty ended in another state."}, "notes": ["A learned potential took the relaxation's first steps, and DFT finished it. No distortion of lower symmetry was looked for, except any that an order of spins or orbitals brings, so the crystal may be unstable against one.", "The values with spin–orbit coupling rest on a further run, with no atom moved. All the others leave it out. In our tests on six compounds, our DFT code and VASP differed by 0.01 eV per atom on average in the coupling's effect on the formation energy.", "The hull is built from a list of measured and predicted phases of these elements, in the same method. Most of those were relaxed by a learned potential and then loosely by DFT, which in a few left the potential's cell as it was.", "In our tests the cohesive energies of 22 transition metals missed by 0.4 eV per atom on average, and a compound carries its elements' errors in proportion.", "The states at the Fermi level are averaged over about 0.1 eV.", "The formation energy is relative to hcp Y (ferromagnetic in r²SCAN, unlike the real metal; the moments lower that metal by about 40 meV per Y atom), fcc Pt and fcc Au.", "Our list of phases has no other structure of this formula, so none was compared."], "values": {"formation_energy_eV_per_atom": -1.166, "energy_above_hull_meV_per_atom": 17, "cohesive_energy_eV_per_atom": 5.77, "band_gap_eV": 0.0, "states_at_fermi_level_per_eV_per_atom": 0.53, "unenhanced_sommerfeld_coefficient_mJ_per_K2_per_mol_of_atoms": 1.24, "density_g_per_cm3": 11.97, "volume_Å3_per_atom": 21.22, "magnetic_order": "none", "formation_energy_with_spin_orbit_eV_per_atom": -1.135, "band_gap_with_spin_orbit_eV": 0.0, "states_at_fermi_level_with_spin_orbit_per_eV_per_atom": 0.58, "dimensions_of_bonding": 3, "is_polar": false, "nearest_neighbours_Å": {"Y–Pt": 2.81, "Pt–Au": 2.97}, "neighbours": {"Y": "6 Pt (2 at 2.81 and 4 at 2.95 Å), 4 Au at 3.37 Å and 3 Y (1 at 3.66 and 2 at 3.67 Å)", "Pt": "6 Y (2 at 2.81 and 4 at 2.95 Å), 1 Pt at 2.82 Å and 2 Au at 2.97 Å", "Au": "4 Pt at 2.97 Å and 8 Y at 3.37 Å"}, "shortest_distances_of_other_pairs_Å": {"Au–Au": 3.67}, "lowest_mixture_of_other_formulas": [{"formula": "Y3Pt4", "space_group": "R-3", "share_of_atoms": 0.7, "formation_energy_eV_per_atom": -1.296, "structure_is_by_analogy": true}, {"formula": "YAu2", "space_group": "I4/mmm", "share_of_atoms": 0.3, "formation_energy_eV_per_atom": -0.919, "structure_is_from": "the Materials Project"}], "energy_above_that_mixture_meV_per_atom": 17}, "structure": {"cell": {"a": 7.601, "c": 3.672}, "sites": [["Y", "4g", 0.1702, 0.6702, 0], ["Pt", "4h", 0.3686, 0.8686, 0.5], ["Au", "2b", 0, 0, 0.5]], "relaxed_in": "r²SCAN", "before_relaxation": {"source": "a calculated one from the Alexandria database", "space_group": "P4/mbm", "cell": {"a": 7.612, "c": 3.738}, "sites": [["Y", "4g", 0.1702, 0.6702, 0], ["Pt", "4h", 0.3689, 0.8689, 0.5], ["Au", "2b", 0, 0, 0.5]]}}, "notes_on_the_results": {"notes": ["The relaxed crystal is itself among the listed phases, one from Alexandria.", "No lower state came from starting with parallel spins."]}, "run_times": {"relaxation_and_ground_state": ["The learned potential PET-MAD, first guess at the structure, which DFT may not use (10 atoms): 15 s on 4 vCPUs (AMD EPYC).", "Our DFT code, r²SCAN single point, 5 runs (10 atoms): from 12 s (160 k-points, light settings) to 17 s (160 k-points, spin-polarised, light settings) on 4 vCPUs, summing to 75 s.", "Our DFT code, r²SCAN relaxation (10 atoms, 180 k-points, 5 steps): 10 s on 16 vCPUs (AMD EPYC).", "Our DFT code, r²SCAN single point with band energies (10 atoms, 275 k-points, bands at 128 k-points): 6 s on 16 vCPUs (AMD EPYC).", "Our DFT code, r²SCAN single point with density of states (10 atoms, 108 k-points, 864-point k-mesh for the density of states): 24 s on 4 vCPUs (AMD EPYC).", "Our DFT code, r²SCAN+SOC single point with density of states (10 atoms, 108 k-points, 864-point k-mesh for the density of states): 21 s on 16 vCPUs (AMD EPYC).", "Together these used 17 vCPU-minutes."]}}